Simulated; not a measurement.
{"formula": "Y2Pd2In3", "space_group": "C2/m", "property": "orbital make-up of the electronic states", "method": {"name": "r²SCAN, with Löwdin's projections of the states", "program": "our DFT code", "known_error": "In our tests on 61 crystals, our DFT code and VASP agreed within 0.05 eV on a centre and 1 point on a share nine times in ten, but another choice of orbitals often changes a share by 10 to 60% of itself, and typically moves a centre by 0.1 eV, or by 0.3 for an early metal's d and 0.7 for a metal's p."}, "notes": ["Our DFT code projects the states on free atoms' orbitals, made orthogonal by Löwdin's method, and our own script averages over energy, so counts and shares are approximate.", "A shell's centre is the mean energy of the middle 80% of its filled states, over all its element's atoms, and its marks are the means around their 10% and 90% points. Its count includes its share of the bonds, so a formally empty shell has one too.", "Energies are from the Fermi level, and states are counted down to −12 eV, or −17 for Y 4d, In 5s and In 5p. A shell may have gaps between its marks, so its centre is a mean and needn't be a level. Weight in a distant band can pull a mark far out, and the centre too.", "Densities of states are of both spins, and are converged to about 5%, except beside narrow peaks and in dips. Those at the Fermi level are averaged over about 0.1 eV, so beside a steep edge they take in its tail.", "The rest of the states lies in shells that aren't named, such as most elements' outer s, or in no orbital, as between the atoms. Most metals' empty p shells aren't projected on, so their neighbours' counts and shares take in part of that weight.", "The d shell of Y is wide enough to take in part of the neighbours' states, so its weight in the filled states and at the Fermi level can be too high.", "These states are calculated without spin–orbit coupling, which would split In 5p."], "structure": {"cell": {"a": 10.291, "b": 4.442, "c": 7.362, "beta": 112.85}, "sites": [["Y", "4i", 0.3529, 0, 0.2083], ["Pd", "4i", 0.3565, 0, 0.7914], ["In", "2a", 0, 0, 0], ["In", "4i", 0.1251, 0, 0.4454]], "relaxed_in": "r²SCAN", "starting_structure": "a calculated one from the Alexandria database"}, "values": {"filled_shells": {"Y 4d": {"electrons_per_atom": 1.9, "centre_eV": -2.14, "lower_mark_eV": -5.7, "upper_mark_eV": -0.2}, "Pd 4d": {"electrons_per_atom": 9.3, "centre_eV": -3.45, "lower_mark_eV": -4.4, "upper_mark_eV": -2.3}, "In 5s": {"electrons_per_atom": 1.1, "centre_eV": -6.1, "lower_mark_eV": -8.3, "upper_mark_eV": -1.8}, "In 5p": {"electrons_per_atom": 2.3, "centre_eV": -2.84, "lower_mark_eV": -6.5, "upper_mark_eV": -0.4}}, "states_at_the_fermi_level_per_eV_per_atom": 0.59, "mean_states_per_eV_per_atom_in_ranges_from_the_fermi_level": {"−1.5 to 0 eV": 0.52, "−0.3 to 0 eV": 0.61, "0 to 0.3 eV": 0.63, "0 to 1.5 eV": 0.55}, "shares_at_the_fermi_level_percent": {"Y 4d": 46, "In 5p": 31, "Pd 4d": 9, "In 5s": 4, "the rest": 9}, "states_at_the_fermi_level_per_eV_per_atom_of_its_element": {"Y 4d": 0.96, "Pd 4d": 0.19, "In 5s": 0.052, "In 5p": 0.43}}, "ground_state": {"method": "r²SCAN", "program": "our DFT code", "energy_above_hull_meV_per_atom": 69, "magnetic_order": "none"}, "notes_on_the_results": {"notes": ["Within 1.5 eV of the Fermi level the density of states, per eV and atom and averaged over about 0.1 eV, is highest (0.76) at +1.10 eV. Within 1.5 eV of the Fermi level it is lowest (0.37) at +0.55 eV."]}, "run_times": {"this_property": ["Our DFT code, r²SCAN single point with density of states (7 atoms, 486 k-points, 2,560-point k-mesh for the density of states): 46 s on 16 vCPUs (AMD EPYC)."]}}